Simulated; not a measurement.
{"formula": "Tl2PO3", "space_group": "Pbca", "property": "orbital make-up of the electronic states", "method": {"name": "r²SCAN, with Löwdin's projections of the states", "program": "our DFT code", "known_error": "In our tests on 61 crystals, our DFT code and VASP agreed within 0.05 eV on a centre and 1 point on a share nine times in ten, but another choice of orbitals often changes a share by 10 to 60% of itself, and typically moves a centre by 0.1 eV, or by 0.3 for an early metal's d and 0.7 for a metal's p."}, "notes": ["Our DFT code projects the states on free atoms' orbitals, made orthogonal by Löwdin's method, and our own script averages over energy, so counts and shares are approximate.", "A shell's centre is the mean energy of the middle 80% of its filled states, over all its element's atoms, and its marks are the means around their 10% and 90% points. Its count includes its share of the bonds, so a formally empty shell has one too.", "What a shell has below the lowest energy that is counted, as in the 2s bands of N, O and F, is left out, so its count can be short.", "Energies are from the valence-band top, and states are counted down to −12 eV, or −17 for Tl 6s. A shell may have gaps between its marks, so its centre is a mean and needn't be a level. Weight in a distant band can pull a mark far out, and the centre too.", "The shares of the highest filled and the lowest empty state are means over any states that are degenerate with them. Those within 0.3 eV can differ, since a flatter band nearby can outweigh that state.", "The rest of the states lies in shells that aren't named, such as most elements' outer s, or in no orbital, as between the atoms.", "These states are calculated without spin–orbit coupling, which would split Tl 6p.", "The remaining notes are on the crystal's structure and ground state.", "The gap in r²SCAN is typically 20 to 30% too narrow, by our tests.", "With spin–orbit coupling a gap in r²SCAN is usually too narrow, so it needn't be nearer the real one than the gap without."], "caution": "The crystal's structure or ground state is in some doubt; see the notes after the results.", "structure": {"cell": {"a": 5.424, "b": 13.197, "c": 12.608}, "sites": [["Tl", "8c", -0.0006, 0.0753, 0.1501], ["Tl", "8c", 0.061, 0.2177, 0.8593], ["P", "8c", 0.0232, 0.0643, 0.5548], ["O", "8c", 0.0905, 0.5336, 0.839], ["O", "8c", 0.1068, 0.6572, 0.9928], ["O", "8c", 0.1937, 0.5789, 0.5598]], "relaxed_in": "r²SCAN", "starting_structure": "a calculated one from the Materials Project"}, "values": {"filled_shells": {"Tl 6s": {"electrons_per_atom": 1.7, "centre_eV": -3.32, "lower_mark_eV": -6.1, "upper_mark_eV": -0.8}, "Tl 6p": {"electrons_per_atom": 0.7, "centre_eV": -3.42, "lower_mark_eV": -6.5, "upper_mark_eV": -0.9}, "P 3p": {"electrons_per_atom": 1.5, "centre_eV": -5.54, "lower_mark_eV": -9.1, "upper_mark_eV": -2.1}, "O 2p": {"electrons_per_atom": 5.0, "centre_eV": -3.3, "lower_mark_eV": -6.5, "upper_mark_eV": -1.1}}, "shares_within_0.3_eV_of_the_valence_band_top_percent": {"O 2p": 56, "Tl 6s": 21, "Tl 6p": 7, "P 3p": 6, "the rest": 10}, "shares_within_0.3_eV_of_the_conduction_band_bottom_percent": {"Tl 6p": 76, "O 2p": 5, "Tl 6s": 5, "P 3p": 3, "the rest": 12}, "shares_of_the_highest_filled_state_percent": {"O 2p": 55, "Tl 6s": 23, "Tl 6p": 6, "P 3p": 5, "the rest": 10}, "shares_of_the_lowest_empty_state_percent": {"Tl 6p": 75, "Tl 6s": 6, "O 2p": 3, "P 3p": 3, "the rest": 13}}, "ground_state": {"method": "r²SCAN", "program": "our DFT code", "energy_above_hull_meV_per_atom": 35, "magnetic_order": "none"}, "notes_on_the_results": {"notes": ["The remaining notes are on the crystal's structure and ground state.", "The ground state's band edges weren't searched for again with spin–orbit coupling, so its gap with that may be too wide."]}, "run_times": {"this_property": ["Our DFT code, r²SCAN single point with density of states (48 atoms, 45 k-points, 250-point k-mesh for the density of states): 2.1 min on 16 vCPUs (AMD EPYC)."]}}